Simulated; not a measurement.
{"formula": "Y2Ge2O7", "space_group": "Fd-3m", "property": "point defect", "of": {"defect": "interstitial H"}, "method": {"name": "HSE06 supercell at one k-point, with the atoms held where r²SCAN left them after a search in PBEsol, and corrected for its size", "program": "VASP 6.6.1, with our DFT code for the band gap and the permittivities, and pydefect 0.10.1 for the correction", "known_error": "Hydrogen's levels were 0.09 eV from measured ones on average in eight semiconductors, though in wide gaps it came out deep where a shallow state is also seen."}, "notes": ["Charges from +1 to −1 were calculated, in a supercell of 88 atoms whose images lie 9.9 Å apart. There, at one mean-value k-point, away from Γ, VASP relaxed twelve defect structures with PBEsol, and then, with r²SCAN, the best at each charge that the defect held. A relaxation stops, often at its first step in the second functional, once it is predicted to gain under 4 meV more in the first or 8 meV in the second, and that gain is counted. One that runs out of steps may have up to 50 meV left. The size correction (after Kumagai and Oba) uses a static permittivity of 16.7.", "Only its likeliest places were calculated, so a lower one may have been missed. Only the nearest neighbours are listed, so longer bonds may be left out.", "The remaining notes are on the crystal's structure and ground state.", "The gap in r²SCAN is typically 20 to 30% too narrow, by our tests."], "caution": "Some of these results are doubtful; see the notes after them.", "structure": {"origin_choice": 2, "cell": {"a": 9.915}, "sites": [["Y", "16c", 0, 0, 0], ["Ge", "16d", 0.5, 0.5, 0.5], ["O", "8a", 0.125, 0.125, 0.125], ["O", "48f", 0.4236, 0.125, 0.125]], "relaxed_in": "r²SCAN", "starting_structure": "a calculated one from the Materials Project"}, "values": {"host_band_gap_eV": 5.19, "stable_charges": [1, -1], "transition_levels": [{"charges": "+1/-1", "above_valence_band_eV": 4.22, "below_conduction_band_eV": 0.96}]}, "ground_state": {"method": "r²SCAN", "program": "our DFT code", "energy_above_hull_meV_per_atom": 0, "magnetic_order": "none"}, "notes_on_the_results": {"notes": ["VASP then ran HSE06 on three of the defect's structures and on the perfect cell, with the atoms held. Those are the states that were stable in r²SCAN or might become so, and the hybrid hasn't tested any other charge. The valence-band top is the perfect cell's highest level, moved by r²SCAN's step from its k-point to the true top, and the gap of 5.2 eV is HSE06's by our DFT code.", "As the Fermi level rises through the gap, the defect's charge goes from +1 to −1. (+1/−1) lies 4.22 eV above the valence-band top and 0.96 eV below the conduction-band bottom. It takes more than one electron at once (negative U), and there the charge 0 lies 0.95 eV higher by a hydrogen-like estimate.", "Counting from the valence-band top, the study from r²SCAN's energies, in the same gap, has (+1/−1) at 4.14 eV.", "At a charge of +1, it has 1 O at 0.99 Å. At a charge of −1, it has 7 O at 2.07 to 2.43 Å and 3 Y at 2.13 Å.", "HSE06 often makes so wide a gap too narrow, by a few tenths of an eV or, in the widest, by over 2 eV, so levels may lie further from one edge or both than is given, and one just inside the true gap may be missed."]}, "run_times": {"this_property": ["Our DFT code, r²SCAN single point (22 atoms, 4×4×4 k-mesh): 6 s on 4 vCPUs (Intel Xeon 6975P-C).", "Our DFT code, HSE06 single point with band energies, 2 runs (22 atoms, 3×3×3 k-mesh, bands at 1 k-point): 18 to 24 s each on 16 vCPUs (AMD EPYC).", "Our DFT code, r²SCAN single point with band energies (22 atoms, 4×4×4 k-mesh, bands at 4 k-points): 7 s on 4 vCPUs (Intel Xeon 6975P-C).", "Our DFT code, r²SCAN DFPT Γ-point phonons, permittivity and Born charges with their ground state (22 atoms, 4×4×4 k-mesh, further k-points of its own for the field's response): 7.3 min on 4 vCPUs (AMD EPYC 7R43).", "pydefect, finite-size charge corrections, 20 runs: 2 to 4 s each on 4 vCPUs, summing to 50 s.", "Its runs, timed or not, include those on the perfect crystal, and the semilocal search for the defect's structures."]}}